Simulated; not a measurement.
{"formula": "Ba2VO4", "space_group": "P2_1/c", "property": "electric field gradients and quadrupole couplings", "method": {"name": "r²SCAN+U (U = 1 eV on V)", "program": "dft", "known_error": "In our tests on 74 crystals, none a known magnet or with a U, 83 quadrupole couplings lay typically 10% from the measured ones, but small ones can be far off, and in four salts with nearly degenerate d orbitals Fe's Mössbauer splittings were mostly 1.6 to 3 times too large."}, "notes": ["The gradients are for atoms at rest. Vzz is the tensor's principal value of largest size. A coupling is the size of eQVzz/h, for the isotope's tabulated quadrupole moment Q (Stone, IAEA, INDC(NDS)-0833, 2021). A site's number counts its element's sites in the structure's order.", "The gradients are those of the magnetic state, whose order, uneven filling of the orbitals or slight distortion can give a site a gradient or an asymmetry that the structure's symmetry forbids. Where it makes a site's atoms differ, the largest is given. An NQR line leaves out the hyperfine field of that order, which would split it.", "The remaining notes are on the crystal's structure and ground state.", "r²SCAN+U can choose the wrong magnetic order, or give one to a crystal that really has none.", "A U can give moments to a compound with one d electron that really has none, as it does the metal SrVO₃, and VO₂, whose ions really pair."], "caution": "Some of these results are doubtful; see the notes after them.", "structure": {"cell": {"a": 6.128, "b": 7.69, "c": 11.645, "beta": 117.86}, "sites": [["Ba", "4e", 0.0266, 0.0043, 0.3029], ["Ba", "4e", 0.3154, 0.6564, 0.575], ["V", "4e", 0.3401, 0.2193, 0.5816], ["O", "4e", 0.142, 0.178, 0.1352], ["O", "4e", 0.2468, 0.174, 0.9268], ["O", "4e", 0.2904, 0.5078, 0.0824], ["O", "4e", 0.3357, 0.7405, 0.3313]], "relaxed_in": "r²SCAN+U (U = 1 eV on V)", "starting_structure": "a calculated one from the Materials Project"}, "values": {"sites": {"Ba1": {"Vzz_1e21_V_per_m2": -6.98, "asymmetry": 1.0, "isotope": "137Ba", "quadrupole_coupling_size_MHz": 39.8, "highest_NQR_line_MHz": 23.0}, "Ba2": {"Vzz_1e21_V_per_m2": -7.15, "asymmetry": 0.62, "isotope": "137Ba", "quadrupole_coupling_size_MHz": 40.8, "highest_NQR_line_MHz": 21.7}, "V": {"Vzz_1e21_V_per_m2": -4.74, "asymmetry": 0.33, "Vzz_axis": "at 49° to its shortest bond (to O)", "isotope": "51V", "quadrupole_coupling_size_MHz": 5.96, "highest_NQR_line_MHz": 1.26}, "O1": {"Vzz_1e21_V_per_m2": -1.88, "asymmetry": 0.26, "isotope": "17O", "quadrupole_coupling_size_MHz": 1.16, "highest_NQR_line_MHz": 0.345}, "O2": {"Vzz_1e21_V_per_m2": -1.99, "asymmetry": 0.39, "isotope": "17O", "quadrupole_coupling_size_MHz": 1.23, "highest_NQR_line_MHz": 0.359}, "O3": {"Vzz_1e21_V_per_m2": -1.31, "asymmetry": 0.68, "isotope": "17O", "quadrupole_coupling_size_MHz": 0.808, "highest_NQR_line_MHz": 0.225}, "O4": {"Vzz_1e21_V_per_m2": -2.11, "asymmetry": 0.08, "isotope": "17O", "quadrupole_coupling_size_MHz": 1.31, "highest_NQR_line_MHz": 0.391}}}, "ground_state": {"method": "r²SCAN+U", "program": "dft", "energy_above_hull_meV_per_atom": 0, "magnetic_order": "ferromagnetic", "kind_of_order_is_decided_in_this_method": false}, "notes_on_the_results": {"notes": ["By Löwdin's projections, V's d orbitals hold 3.33 electrons, and dxy + dx²−y² − (dxz + dyz)/2 − dz² is −0.52, with z along the axis of Vzz. These counts move charge from anions to cations, so they compare only between sites with like neighbours, and to about 0.03 electron. A positive imbalance makes Vzz more positive, but uneven p orbitals, which aren't counted, often outweigh it.", "Where the asymmetry is near 1, Vzz's sign and axis say little.", "The remaining notes are on the crystal's structure and ground state.", "The lowest calculated mixture of competing phases rests on the fitted energy of V, with which that metal's compounds are usually off by 0.1 eV for each of its atoms, and seldom by over 0.3. Alloys and other metal-rich compounds of V are left out in r²SCAN+U, and one of them might lower the mixture.", "The magnetic order is undecided, since the lowest states are too close to rank with confidence.", "The gap depends on the order: in r²SCAN+U and on the same k-points, another state, with opposed spins and no net moment, has a gap that is 0.11 eV wider.", "The electrons with a U may settle in several states, and this is the lowest that a search found in this cell."]}, "run_times": {"this_property": ["r²SCAN+U single point with electric field gradients (28 atoms, 96 k-points, spin-polarised): 48 s on 16 vCPUs (AMD EPYC).", "r²SCAN+U single point (28 atoms, 96 k-points, spin-polarised): 63 s on 16 vCPUs (AMD EPYC).", "Together these used 30 vCPU-minutes."]}}